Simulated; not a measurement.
{"formula": "Ca2PtCu4Ge3", "space_group": "P-4m2", "property": "optical response and colour of a metal", "method": {"name": "r²SCAN", "program": "dft", "known_error": "In our tests on 21 metals, its reflectance near 633 nm missed the measured one by 4 percentage points in the median, but by 19 to 28 in copper, TiN and AuAl₂, and in an earlier test by 38 in VN."}, "notes": ["The spectrum is that of independent particles, without local fields or spin–orbit coupling. The free electrons' damping isn't calculated, but taken as 0.1 eV. The transitions between bands are smeared by 0.1 eV, and their lifetimes, which would smooth peaks and dips, are left out.", "A reflectance is a flat surface's at normal incidence, and the colour is that of its mirror reflection in daylight. They and ε are means over polarisations. The film is free-standing and has that mean ε, and the sunlight is AM1.5G. The sphere is far smaller than the wavelength, and a value for a range is a mean over photon energy.", "r²SCAN puts the filled d bands of Cu too high, so any transitions from them begin too low, in a true metal by some tenths of an eV.", "The lowest plasmon is taken as the first energy at which ε₁ rises through zero with an ε₂ under 2, or under 5 if that zero is sharp. The strongest peak of energy loss can lie far higher. Over 8 eV ε₁ often grazes zero, so the plasmon can be many eV wide, and another zero could have counted. Its energy hasn't been tested against measurement."], "values": {"unscreened_plasma_energy_of_free_electrons_eV": 5.01, "least_unscreened_plasma_energy_over_polarisations_eV": 2.28, "polarisation_of_plasmon_and_onset": "across c", "lowest_plasmon_eV": 14.06, "interband_onset_eV": null, "reflectance_percent": {"450 nm": 48, "550 nm": 60, "633 nm": 70, "650 nm": 70}, "permittivity_at_633_nm": {"ε1": -12, "ε2": 13}, "interband_ε2": {"0.5 eV": 79, "0.75 eV": 57, "1 eV": 32, "1.25 eV": 23, "1.5 eV": 21, "2 eV": 11, "3 eV": 7.2, "5 eV": 6.4}, "plasmonic_quality_−ε1/ε2_at_633_nm": 0.96, "colour_CIELAB": {"L*": 82, "a*": 2, "b*": 12, "C*": 12}, "sunlight_absorbed_by_an_opaque_piece_percent": 33, "daylight_through_a_10_nm_film_percent": 37, "width_of_hyperbolic_range_eV": 0.0, "absorption_of_a_small_sphere_in_water_um2_per_um3": {"400 to 700 nm": 27, "700 to 1350 nm": 4.8}, "mean_interband_ε2_from_800_to_2500_nm": 40}, "structure": {"cell": {"a": 4.084, "c": 10.279}, "sites": [["Ca", "2g", 0, 0.5, 0.2518], ["Pt", "1a", 0, 0, 0], ["Cu", "1c", 0.5, 0.5, 0.5], ["Cu", "1d", 0, 0, 0.5], ["Cu", "2g", 0, 0.5, 0.8584], ["Ge", "1b", 0.5, 0.5, 0], ["Ge", "2g", 0, 0.5, 0.6288]], "relaxed_in": "r²SCAN", "starting_structure": "a calculated one from the Alexandria database"}, "ground_state": {"method": "r²SCAN", "program": "dft", "energy_above_hull_meV_per_atom": 99, "magnetic_order": "none"}, "notes_on_the_results": {"notes": ["The free electrons' plasma energy is 5.01 eV (5.9 across c and 2.3 along c). The plasmon is given for light polarised across c, where the crystal conducts best. With the transitions between bands, the lowest plasmon lies at 14.06 eV, where that polarisation's ε₁ rises through zero and ε₂, with the free electrons' part, is 0.80.", "For light polarised across c, the ε₂ of the transitions between bands is already over 1 at 0.3 eV, the lowest energy that is looked at, so no onset is given. A clear window, in which it stays under 1 just above the plasmon, is looked for only where the plasmon lies under 5 eV.", "At 633 nm, depending on the polarisation, it reflects 69% across c and 72% along c, a contrast of 3 points.", "The absorption of a small sphere of it in water has no strong, clear peak between 0.5 and 5 eV, but rises to 75 μm² per μm³ by 5 eV. The sphere's plasmon needs ε₁ near −3.5 and a small ε₂.", "From 3.17 eV to 4.29 eV, ε₁ is negative for one polarisation and positive for another, and that is the widest of several such stretches. But to count as hyperbolic it has to be larger in size than ε₂ in both, and no such range is 0.05 eV wide. Within that stretch it comes nearest at 3.92 eV, where ε is −0.93 + 7.6i across c and 1.5 + 7.6i along c."]}, "run_times": {"this_property": ["r²SCAN single point with independent-particle optics (10 atoms, 384 k-points, 192-point k-mesh for the optics, 147 bands, k·p interpolation between the k-points): 2.4 min on 4 vCPUs (Intel Xeon)."]}}